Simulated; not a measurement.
{"formula": "Sc4AuAlC2", "space_group": "P-6m2", "property": "orbital make-up of the electronic states", "method": {"name": "r²SCAN, with Löwdin's projections of the states", "program": "our DFT code", "known_error": "In our tests on 61 crystals, our DFT code and VASP agreed within 0.05 eV on a centre and 1 point on a share nine times in ten, but another choice of orbitals often changes a share by 10 to 60% of itself, and typically moves a centre by 0.1 eV, or by 0.3 for an early metal's d and 0.7 for a metal's p."}, "notes": ["Our DFT code projects the states on free atoms' orbitals, made orthogonal by Löwdin's method, and our own script averages over energy, so counts and shares are approximate.", "A shell's centre is the mean energy of the middle 80% of its filled states, over all its element's atoms, and its marks are the means around their 10% and 90% points. Its count includes its share of the bonds, so a formally empty shell has one too.", "Energies are from the Fermi level, and states are counted down to −12 eV, or −17 for Sc 3d, Al 3p and C 2p. A shell may have gaps between its marks, so its centre is a mean and needn't be a level. Weight in a distant band can pull a mark far out, and the centre too.", "Densities of states are of both spins, and are converged to about 5%, except beside narrow peaks and in dips. Those at the Fermi level are averaged over about 0.1 eV, so beside a steep edge they take in its tail.", "The rest of the states lies in shells that aren't named, such as most elements' outer s, or in no orbital, as between the atoms. Most metals' empty p shells aren't projected on, so their neighbours' counts and shares take in part of that weight.", "The d shell of Sc is wide enough to take in part of the neighbours' states, so its weight in the filled states and at the Fermi level can be too high.", "These states are calculated without spin–orbit coupling, which would split Au 5d."], "caution": "The crystal's structure or ground state is in some doubt; see the notes after the results.", "values": {"filled_shells": {"Sc 3d": {"electrons_per_atom": 1.7, "centre_eV": null, "lower_mark_eV": null, "upper_mark_eV": -0.3}, "Au 5d": {"electrons_per_atom": 9.7, "centre_eV": -4.98, "lower_mark_eV": -5.6, "upper_mark_eV": -3.8}, "Al 3p": {"electrons_per_atom": 2.3, "centre_eV": -1.67, "lower_mark_eV": null, "upper_mark_eV": -0.3}, "C 2p": {"electrons_per_atom": 3.5, "centre_eV": -2.14, "lower_mark_eV": -3.3, "upper_mark_eV": -1.4}}, "states_at_the_fermi_level_per_eV_per_atom": 0.46, "mean_states_per_eV_per_atom_in_ranges_from_the_fermi_level": {"−1.5 to 0 eV": 0.48, "−0.3 to 0 eV": 0.45, "0 to 0.3 eV": 0.41, "0 to 1.5 eV": 0.53}, "shares_at_the_fermi_level_percent": {"Sc 3d": 62, "Al 3p": 12, "C 2p": 4, "Au 5d": 1, "the rest": 21}, "states_at_the_fermi_level_per_eV_per_atom_of_its_element": {"Sc 3d": 0.57, "Au 5d": 0.031, "Al 3p": 0.43, "C 2p": 0.064}}, "structure": {"cell": {"a": 3.348, "c": 14.157}, "sites": [["Sc", "2g", 0, 0, 0.3275], ["Sc", "2h", "1/3", "2/3", 0.1548], ["Au", "1a", 0, 0, 0], ["Al", "1d", "1/3", "2/3", 0.5], ["C", "2i", "2/3", "1/3", 0.2377]], "relaxed_in": "r²SCAN", "starting_structure": "a calculated one from the Open Quantum Materials Database"}, "ground_state": {"method": "r²SCAN", "program": "our DFT code", "energy_above_hull_meV_per_atom": 101, "magnetic_order": "ferromagnetic"}, "notes_on_the_results": {"notes": ["Part of Sc 3d lies far down, among the s bands, which pull its lower mark down to −7.1 eV, and can pull its centre too, which comes out at −2.24 eV, so neither is given as a value.", "Part of Al 3p lies far down, among the s bands, which pull its lower mark down to −5.1 eV, so that isn't given as a value.", "Within 1.5 eV of the Fermi level the density of states, per eV and atom and averaged over about 0.1 eV, is highest (1.39) at −1.45 eV. It stays above half of that from −2.18 to −1.32 eV, which reaches beyond those 1.5 eV. Within 1.5 eV of the Fermi level it is lowest (0.16) at −1.15 eV.", "The remaining notes are on the crystal's structure and ground state.", "DFT often gives a metal weak moments that the real one lacks, so this one's may not be real."]}, "run_times": {"this_property": ["Our DFT code, r²SCAN single point with density of states, 2 runs (8 atoms, 2,645-point k-mesh for the density of states, spin-polarised): 37 s (432 k-points) and 56 s (1,296 k-points) on 16 vCPUs."]}}